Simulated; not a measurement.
{"formula": "NaNiF3", "space_group": "Pnma", "property": "relaxed structure and formation energy", "method": {"name": "r²SCAN+U (U = 2.4 eV on Ni)", "program": "dft", "known_error": "On oxides and halides with a U in our tests, it missed measured formation enthalpies by 0.03 eV per atom and volumes by 1% on average. Its competing phases and elements may have used any of our builds. Put on one zero, their energies agreed within 0.13 meV per atom in nine of ten, but about one magnetic run in fifty ended in another state."}, "notes": ["A learned potential took the relaxation's first steps, and DFT finished it. No distortion of lower symmetry was looked for, except any that an order of spins or orbitals brings, so the crystal may be unstable against one.", "The hull is built from a list of measured and predicted phases of these elements, in the same method. Most of those were relaxed by a learned potential and then loosely by DFT, which in a few left the potential's cell as it was.", "The energies of the metals with a U, and of O₂, F₂ and Cl₂, each have a shift that is fitted to measured formation enthalpies.", "In our tests on fluorides of Cr and Co, the method favoured the metal's higher valence by about 0.2 eV per metal atom, which bears on the energy above the hull.", "A label such as F1 counts that element's sites, in the structure's order.", "The formation energy is relative to bcc Na, Ni's fitted energy and F₂'s fitted energy.", "In our tests on five chlorides and bromides, the gap in r²SCAN with a U was up to 1.5 eV too narrow. We have tested no fluoride, whose gap may be several eV too narrow.", "r²SCAN+U can choose the wrong magnetic order, or give one to a crystal that really has none."], "structure": {"cell": {"a": 5.539, "b": 7.652, "c": 5.325}, "sites": [["Na", "4c", 0.0622, 0.25, 0.4819], ["Ni", "4a", 0, 0, 0], ["F", "4c", 0.4633, 0.25, 0.6073], ["F", "8d", 0.1997, 0.5557, 0.6954]], "relaxed_in": "r²SCAN+U (U = 2.4 eV on Ni)", "before_relaxation": {"source": "a measured one from the Crystallography Open Database", "space_group": "Pnma", "cell": {"a": 5.53, "b": 7.695, "c": 5.366}, "sites": [["Na", "4c", 0.053, 0.25, 0.4873], ["Ni", "4a", 0, 0, 0], ["F", "4c", 0.4678, 0.25, 0.5974], ["F", "8d", 0.2011, 0.5508, 0.6977]]}}, "values": {"formation_energy_eV_per_atom": -2.61, "energy_above_hull_meV_per_atom": 0, "band_gap_eV": 5.12, "gap_is_direct": true, "least_direct_gap_eV": 5.12, "density_g_per_cm3": 4.08, "volume_Å3_per_atom": 11.29, "magnetic_order": "antiferromagnetic", "kind_of_order_is_decided_in_this_method": true, "net_moment_μB_per_formula_unit": 0.0, "dimensions_of_bonding": 3, "is_polar": false, "nearest_neighbours_Å": {"Ni–F": 2.01, "Na–F": 2.26}, "neighbours": {"Na": "8 F at 2.26 to 2.71 Å [1 more F at 3.18 Å]", "Ni": "6 F at 2.01 Å [NiF₆ octahedron]", "F1": "2 Ni at 2.01 Å (145° apart) and 2 Na at 2.26 and 2.32 Å", "F2": "2 Ni at 2.01 Å (146° apart) and 3 Na (1 at 2.28, 1 at 2.51 and 1 at 2.71 Å)"}, "shortest_distances_of_other_pairs_Å": {"Na–Ni": 3.09, "Na–Na": 3.71, "Ni–Ni": 3.83}, "lowest_mixture_of_other_formulas": [{"formula": "Na2NiF4", "space_group": "Pbam", "share_of_atoms": 0.7, "formation_energy_eV_per_atom": -2.711, "structure_is_by_analogy": true}, {"formula": "NiF2", "space_group": "P4_2/mnm", "share_of_atoms": 0.3, "formation_energy_eV_per_atom": -2.309, "structure_is_from": "the Materials Project"}], "energy_above_that_mixture_meV_per_atom": -20}, "measured": ["Measured at 293 K: a = 5.530 Å, b = 7.695 Å and c = 5.366 Å (Lütgert and Babel, Zeitschrift für anorganische und allgemeine Chemie 616, 133, 1992; COD 1546377). The relaxed volume is 1.2% smaller. In the measured cell, the relaxed fractional coordinates put every atom within 0.06 Å of its measured place.", "The measured magnetic order is antiferromagnetic, in a G-type pattern, by neutron diffraction, at low temperature (quoted by Morley et al., APL Materials, 2020).", "The measured Néel temperature is 156 K (quoted by Jakymiw et al., Physics and Chemistry of Minerals, 2017).", "A real order can be non-collinear, or repeat over a longer distance than any of the few arrangements that are calculated.", "Measured on NaNiF3 (phase not stated): saturation moment per atom 0.0118 μB (in a saturating field, 77 K, weak ferromagnetic moment of canted antiferromagnet).", "Measured: volume 11.42 Å³/atom (diffraction)."], "notes_on_the_results": {"notes": ["Through its 8 F, Na shares faces with 2 Ni, edges with 4 Na and 4 Ni, and corners with 6 Na and 2 Ni. Through its 6 F, Ni shares faces with 2 Na, edges with 4 Na, and corners with 2 Na and 6 Ni (Ni–F–Ni 145 to 146°).", "Another structure of this formula, a measured one (COD 2300484) in space group Cmcm, lies 14 meV per atom above the crystal.", "The relaxed crystal is itself among the listed phases, one from the Materials Project, and the Materials Project or the COD lists a sample in its space group.", "Occupations of the d shells' natural orbitals, out of 1 for each spin, with U = 2.4 eV on Ni: Ni, majority 1.00 × 5 and minority 1.00 × 3, 0.11, 0.10.", "The band gap is direct, at Γ. The conduction bands are as low at the zone-boundary point k = (0.5, 0, 0.5), to within 0.01 eV. Here k is in the reciprocal axes of the conventional cell."]}, "run_times": {"relaxation_and_ground_state": ["r²SCAN+U single point, 17 runs: from 9 s (20 atoms, 36 k-points, light settings) to 33 s (40 atoms, 18 k-points, spin-polarised, light settings) on 4 vCPUs (AMD EPYC), summing to 6.1 min.", "r²SCAN+U single point, 7 runs (spin-polarised): from 7 s (20 atoms, 36 k-points, light settings) to 21 s (20 atoms, 200 k-points) on 16 vCPUs (AMD EPYC), summing to 91 s.", "r²SCAN+U relaxation (20 atoms, 36 k-points, spin-polarised, 5 steps): 22 s on 16 vCPUs (Intel Xeon).", "r²SCAN+U single point with band energies, 3 runs (20 atoms, 200 k-points, spin-polarised): from 17 s (bands at 9 k-points) to 28 s (bands at 100 k-points) on 16 vCPUs (AMD EPYC), summing to 67 s.", "Together these used 73 vCPU-minutes."]}}